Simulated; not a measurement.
{"formula": "Y4As3Se", "space_group": "I4/mmm", "property": "orbital make-up of the electronic states", "method": {"name": "r²SCAN, with Löwdin's projections of the states", "program": "our DFT code", "known_error": "In our tests on 61 crystals, our DFT code and VASP agreed within 0.05 eV on a centre and 1 point on a share nine times in ten, but another choice of orbitals often changes a share by 10 to 60% of itself, and typically moves a centre by 0.1 eV, or by 0.3 for an early metal's d and 0.7 for a metal's p."}, "notes": ["Our DFT code projects the states on free atoms' orbitals, made orthogonal by Löwdin's method, and our own script averages over energy, so counts and shares are approximate.", "A shell's centre is the mean energy of the middle 80% of its filled states, over all its element's atoms, and its marks are the means around their 10% and 90% points. Its count includes its share of the bonds, so a formally empty shell has one too.", "Energies are from the Fermi level, and states are counted down to −17 eV. A shell may have gaps between its marks, so its centre is a mean and needn't be a level. Weight in a distant band can pull a mark far out, and the centre too.", "Densities of states are of both spins, and are converged to about 5%, except beside narrow peaks and in dips. Those at the Fermi level are averaged over about 0.1 eV, so beside a steep edge they take in its tail.", "The rest of the states lies in shells that aren't named, such as most elements' outer s, or in no orbital, as between the atoms. Most metals' empty p shells aren't projected on, so their neighbours' counts and shares take in part of that weight.", "The d shell of Y is wide enough to take in part of the neighbours' states, so its weight in the filled states and at the Fermi level can be too high.", "These states are calculated without spin–orbit coupling, which would split Se 4p."], "values": {"filled_shells": {"Y 4d": {"electrons_per_atom": 2.0, "centre_eV": null, "lower_mark_eV": null, "upper_mark_eV": -1.2}, "As 4s": {"electrons_per_atom": 1.5, "centre_eV": -11.16, "lower_mark_eV": -11.6, "upper_mark_eV": -10.7}, "As 4p": {"electrons_per_atom": 4.0, "centre_eV": -3.06, "lower_mark_eV": -4.4, "upper_mark_eV": -2.0}, "Se 4p": {"electrons_per_atom": 4.6, "centre_eV": -4.84, "lower_mark_eV": -5.5, "upper_mark_eV": -3.3}}, "states_at_the_fermi_level_per_eV_per_atom": 0.21, "mean_states_per_eV_per_atom_in_ranges_from_the_fermi_level": {"−1.5 to 0 eV": 0.1, "−0.3 to 0 eV": 0.18, "0 to 0.3 eV": 0.25, "0 to 1.5 eV": 0.41}, "shares_at_the_fermi_level_percent": {"Y 4d": 81, "As 4p": 12, "Se 4p": 3, "the rest": 4}, "states_at_the_fermi_level_per_eV_per_atom_of_its_element": {"Y 4d": 0.34, "As 4s": 0.002, "As 4p": 0.066, "Se 4p": 0.043}}, "structure": {"cell": {"a": 5.805, "c": 11.609}, "sites": [["Y", "4c", 0, 0.5, 0], ["Y", "4e", 0, 0, 0.2453], ["As", "2a", 0, 0, 0], ["As", "4d", 0, 0.5, 0.25], ["Se", "2b", 0, 0, 0.5]], "relaxed_in": "r²SCAN", "starting_structure": "a calculated one from the Alexandria database"}, "ground_state": {"method": "r²SCAN", "program": "our DFT code", "energy_above_hull_meV_per_atom": 1, "magnetic_order": "none"}, "notes_on_the_results": {"notes": ["Part of Y 4d lies far down, among the s bands, which pull its lower mark down to −9.6 eV, and can pull its centre too, which comes out at −3.67 eV, so neither is given as a value.", "Within 1.5 eV of the Fermi level the density of states, per eV and atom and averaged over about 0.1 eV, is highest (0.66) at the upper end of that range. Within 1.5 eV of the Fermi level it is lowest (0.033) at −1.05 eV."]}, "run_times": {"this_property": ["Our DFT code, r²SCAN single point with density of states (8 atoms, 7×7×7 k-mesh, 13×13×13 k-mesh for the density of states): 14 s on 16 vCPUs (AMD EPYC)."]}}